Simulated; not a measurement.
{"formula": "Tl6Br3ClF2", "space_group": "C2/m", "property": "orbital make-up of the electronic states", "method": {"name": "r²SCAN+rVV10, with Löwdin's projections of the states", "program": "our DFT code", "known_error": "In our tests on 61 crystals, our DFT code and VASP agreed within 0.05 eV on a centre and 1 point on a share nine times in ten, but another choice of orbitals often changes a share by 10 to 60% of itself, and typically moves a centre by 0.1 eV, or by 0.3 for an early metal's d and 0.7 for a metal's p."}, "notes": ["Our DFT code projects the states on free atoms' orbitals, made orthogonal by Löwdin's method, and our own script averages over energy, so counts and shares are approximate.", "A shell's centre is the mean energy of the middle 80% of its filled states, over all its element's atoms, and its marks are the means around their 10% and 90% points. Its count includes its share of the bonds, so a formally empty shell has one too.", "What a shell has below the lowest energy that is counted, as in the 2s bands of N, O and F, is left out, so its count can be short.", "Energies are from the valence-band top, and states are counted down to −12 eV, or −17 for Tl 6s. A shell may have gaps between its marks, so its centre is a mean and needn't be a level. Weight in a distant band can pull a mark far out, and the centre too.", "The shares of the highest filled and the lowest empty state are means over any states that are degenerate with them. Those within 0.3 eV can differ, since a flatter band nearby can outweigh that state.", "The rest of the states lies in shells that aren't named, such as most elements' outer s, or in no orbital, as between the atoms.", "These states are calculated without spin–orbit coupling, which would split Br 4p and Tl 6p.", "The remaining notes are on the crystal's structure and ground state.", "Without spin–orbit coupling, the gap in r²SCAN+rVV10 of a halide of Tl or Pb is typically about 10% too narrow.", "With spin–orbit coupling a gap in r²SCAN+rVV10 is usually too narrow, so it needn't be nearer the real one than the gap without."], "values": {"filled_shells": {"Tl 6s": {"electrons_per_atom": 1.9, "centre_eV": -3.92, "lower_mark_eV": -5.7, "upper_mark_eV": -0.9}, "Tl 6p": {"electrons_per_atom": 0.6, "centre_eV": -3.22, "lower_mark_eV": -5.4, "upper_mark_eV": -1.4}, "Br 4p": {"electrons_per_atom": 5.3, "centre_eV": -2.12, "lower_mark_eV": -4.1, "upper_mark_eV": -1.0}, "Cl 3p": {"electrons_per_atom": 5.4, "centre_eV": -2.68, "lower_mark_eV": -4.7, "upper_mark_eV": -1.1}, "F 2p": {"electrons_per_atom": 5.6, "centre_eV": -3.27, "lower_mark_eV": -4.9, "upper_mark_eV": -1.9}}, "shares_within_0.3_eV_of_the_valence_band_top_percent": {"Br 4p": 41, "Tl 6s": 40, "Cl 3p": 8, "F 2p": 7, "Tl 6p": 3, "the rest": 1}, "shares_within_0.3_eV_of_the_conduction_band_bottom_percent": {"Tl 6p": 81, "Tl 6s": 3, "Br 4p": 2, "F 2p": 1, "Cl 3p": 1, "the rest": 13}, "shares_of_the_highest_filled_state_percent": {"Br 4p": 44, "Tl 6s": 42, "F 2p": 7, "Cl 3p": 6}, "shares_of_the_lowest_empty_state_percent": {"Tl 6p": 83, "Tl 6s": 2, "the rest": 14}}, "structure": {"cell": {"a": 7.435, "b": 13.24, "c": 7.597, "beta": 110.29}, "sites": [["Tl", "4i", 0.2034, 0, 0.7013], ["Tl", "8j", 0.2434, 0.1817, 0.2905], ["Br", "2a", 0, 0, 0], ["Br", "4g", 0, 0.3507, 0], ["Cl", "2d", 0, 0.5, 0.5], ["F", "4h", 0, 0.1797, 0.5]], "relaxed_in": "r²SCAN+rVV10", "starting_structure": "a calculated one from the Alexandria database"}, "ground_state": {"method": "r²SCAN+rVV10", "program": "our DFT code", "energy_above_hull_meV_per_atom": 63, "magnetic_order": "none"}, "run_times": {"this_property": ["Our DFT code, r²SCAN+rVV10 single point with density of states (12 atoms, 4×4×4 k-mesh, 648-point k-mesh for the density of states): 48 s on 16 vCPUs (AMD EPYC)."]}}